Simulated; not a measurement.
{"formula": "YRhIn5", "space_group": "P4/mmm", "property": "Bader charges", "method": {"name": "r²SCAN, with Bader's analysis of the density", "program": "our DFT code", "known_error": "In our tests on over 100 crystals, our DFT code's and VASP's mean charges of an element differed by 0.01 e in the median, and by about 0.3 e at most, in perchlorates, where our DFT code's match a calculation with all the electrons."}, "notes": ["Sites are numbered by element in the order of the structure's list, and are given only where an element's atoms differ by 0.05 e or more.", "A Bader charge is not an oxidation state: in a salt it's usually smaller, and in an alloy it also counts how the atoms share the space.", "Our own script averages the atoms' charges, and gives any maximum of the density on a bond between two like atoms of a non-metal or metalloid to those atoms.", "Electrons between the atoms, as in an electride, count as an atom's unless the density has a maximum there."], "structure": {"cell": {"a": 4.63, "c": 7.446}, "sites": [["Y", "1a", 0, 0, 0], ["Rh", "1b", 0, 0, 0.5], ["In", "1c", 0.5, 0.5, 0], ["In", "4i", 0, 0.5, 0.3017]], "relaxed_in": "r²SCAN", "starting_structure": "a calculated one from the Materials Project"}, "values": {"mean_charges_e": {"Y": 1.48, "Rh": -0.99, "In": -0.1}, "charges_of_unlike_sites_e": {"In1": -0.54, "In2": 0.01}, "mean_basin_volumes_Å3": {"Y": 16.9, "Rh": 21.4, "In": 24.3}}, "ground_state": {"method": "r²SCAN", "program": "our DFT code", "energy_above_hull_meV_per_atom": 0, "magnetic_order": "none"}, "run_times": {"this_property": ["Our DFT code, r²SCAN single point with Bader charges (7 atoms, 576 k-points): 19 s on 4 vCPUs (AMD EPYC)."]}}